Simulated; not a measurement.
{"formula": "Al4C2SeS", "space_group": "I-4", "property": "point defect", "of": {"defect": "Al vacancy"}, "method": {"name": "HSE06 supercell at one k-point, with the atoms held where r²SCAN left them after a search in PBEsol, and corrected for its size", "program": "VASP 6.6.1, with our DFT code for the band gap and the permittivities, and pydefect 0.10.1 for the correction", "known_error": "This sort of defect wasn't checked systematically, but donors' levels deeper than 0.1 eV were 0.3 eV from measured ones on average, and anion vacancies' 0.5 eV."}, "notes": ["Charges from +3 to −3 were calculated, in a supercell of 64 atoms whose images lie 10.2 Å apart. There, at one mean-value k-point, away from Γ, VASP relaxed 42 defect structures with PBEsol, and then, with r²SCAN, the best at each charge that the defect held. A relaxation stops, often at its first step in the second functional, once it is predicted to gain under 4 meV more in the first or 8 meV in the second, and that gain is counted. One that runs out of steps may have up to 50 meV left. The size correction (after Kumagai and Oba) uses a static permittivity of 9.1 to 10.9 by axis.", "VASP then ran HSE06 on six of the defect's structures and on the perfect cell, with the atoms held. Those are the states that were stable in r²SCAN or might become so, and the hybrid hasn't tested any other charge. The valence-band top is the perfect cell's highest level, moved by r²SCAN's step from its k-point to the true top, and the gap of 2.3 eV is HSE06's by our DFT code.", "The remaining notes are on the crystal's structure and ground state.", "The gap in r²SCAN is typically 20 to 30% too narrow, by our tests."], "caution": "Some of these results are doubtful; see the notes after them.", "values": {"host_band_gap_eV": 2.29, "stable_charges": [3, 2, 1, -1], "transition_levels": [{"charges": "+3/+2", "above_valence_band_eV": 0.29, "below_conduction_band_eV": 2.0}, {"charges": "+2/+1", "above_valence_band_eV": 0.77, "below_conduction_band_eV": 1.52}, {"charges": "+1/-1", "above_valence_band_eV": 1.23, "below_conduction_band_eV": 1.05}]}, "structure": {"cell": {"a": 5.099, "c": 9.741}, "sites": [["Al", "8g", 0.1685, 0.2448, 0.1273], ["C", "2a", 0, 0, 0], ["C", "2c", 0, 0.5, 0.25], ["Se", "2b", 0, 0, 0.5], ["S", "2d", 0, 0.5, 0.75]], "relaxed_in": "r²SCAN", "starting_structure": "a calculated one from the Open Quantum Materials Database"}, "ground_state": {"method": "r²SCAN", "program": "our DFT code", "energy_above_hull_meV_per_atom": 8, "magnetic_order": "none"}, "notes_on_the_results": {"notes": ["As the Fermi level rises through the gap, the defect's charge goes from +3 to +2, then +1, then −1. (+3/+2) lies 0.29 eV above the valence-band top and 2.00 eV below the conduction-band bottom. (+2/+1) lies 0.77 eV above the valence-band top and 1.52 eV below the conduction-band bottom. (+1/−1) lies 1.23 eV above the valence-band top and 1.05 eV below the conduction-band bottom. It takes more than one electron at once (negative U), and there the charge 0 lies 0.53 eV higher.", "Counting from the valence-band top, the study from r²SCAN's energies, in the same gap, has (+3/+2) at 0.36 eV; (+2/+1) at 0.90 eV; (+1/−1) at 1.11 eV.", "At a charge of −1, with two unpaired electrons and 77% of the atoms' spin on two C, its 2 nearest C (at first 1.96 Å away) move about 0.35 Å outwards. At a charge of +1, one Se atom nearby moves 2.0 Å, into the empty site, and then has 2 C at 2.03 Å. At a charge of +2, with one unpaired electron and 54% of the atoms' spin on one Se, one Se atom nearby moves 2.2 Å, into the empty site, and then has 2 C at 1.97 Å. At a charge of +3, one Se atom nearby moves 2.2 Å, into the empty site, and then has 2 C at 1.93 Å and 1 S at 2.53 Å.", "At a charge of −1 or above, the vacancy's holes can bond the anions around it in many ways. So further starting structures brought those anions together, or moved one towards the empty site. The most promising new structures, if any, were also relaxed in r²SCAN, and count where it finds them clearly lower. A still lower one isn't ruled out. That near the valence-band top, and at so high a charge, (+3/+2) may not lie in the gap at all, given the error of the correction for the cell's size.", "Each charge's spin was chosen at a k-point that splits degenerate levels, and in PBEsol unless another came close there, so a higher one may be the true one. At a charge of +3 it has in effect become Se on Al's site beside a vacancy of Se. No barrier to that change was calculated, so a plain vacancy may persist, with other levels. Only the nearest neighbours are listed, so longer bonds may be left out."]}, "run_times": {"this_property": ["Our DFT code, r²SCAN single point (8 atoms, 75 k-points): 5 s on 4 vCPUs (AMD EPYC).", "Our DFT code, HSE06 single point with band energies (8 atoms, 75 k-points, bands at 2 k-points): 40 s on 16 vCPUs (AMD EPYC).", "Our DFT code, r²SCAN single point with band energies (8 atoms, 128 k-points, bands at 4 k-points): 7 s on 4 vCPUs (AMD EPYC).", "Our DFT code, r²SCAN DFPT Γ-point phonons, permittivity and Born charges with their ground state (8 atoms, 128 k-points, further k-points of its own for the field's response): 23 s on 16 vCPUs (AMD EPYC).", "pydefect, finite-size charge corrections, 53 runs: 2 to 3 s each on 4 vCPUs, summing to 2.0 min.", "Its runs, timed or not, include those on the perfect crystal, and the semilocal search for the defect's structures."]}}